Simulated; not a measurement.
{"formula": "YMnO3", "space_group": "P6_3cm", "property": "the band gap in LAK, TASK, mTASK or HLE17, semilocal stand-ins for a hybrid", "method": {"name": "a meta-GGA made for gaps, starting from the crystal as relaxed in r²SCAN+U (U = 1.7 eV on Mn)", "program": "VASP 6.6.1", "settings": {"functional": "LAK"}, "run_in": "LAK", "in_general": "Each meta-GGA is self-consistent on the ground state's structure and magnetic order, without spin–orbit coupling. Against measured gaps, our mean signed errors for s–p semiconductors and for insulators over 4.5 eV were: TASK +0.1 and −0.5 eV, mTASK +0.4 and +0.5, LAK −0.2 and −2.4, HLE17 −0.3 and −1.7, and r²SCAN −0.6 and −2.5. All were low for oxides with empty d shells, and TASK averaged −0.7 in oxides and fluorides. VASP gives the levels, and our own scripts find the band edges. Any check in GPAW calls Libxc through a wrapper of our own for LAK and HLE17, and makes some of its PAW files afresh."}, "values": {"band_gap_in_LAK_in_eV": 1.17, "excess_of_the_least_direct_gap_over_the_band_gap_in_LAK_in_eV": 0}, "structure": {"cell": {"a": 6.138, "c": 11.446}, "sites": [["Y", "2a", 0, 0, 0], ["Y", "4b", "1/3", "2/3", 0.044], ["Mn", "6c", 0.3338, 0, 0.2753], ["O", "2a", 0, 0, 0.2986], ["O", "4b", "1/3", "2/3", 0.2561], ["O", "6c", 0.3066, 0, 0.1122], ["O", "6c", 0.3596, 0, 0.4383]], "relaxed_in": "r²SCAN+U (U = 1.7 eV on Mn)", "starting_structure": "a measured one from the Crystallography Open Database"}, "notes_on_the_results": {"notes": ["Band gap in LAK, by VASP, on the structure and in the magnetic order that r²SCAN+U gave: 1.17 eV, direct, at Γ. Both edges belong to the majority spin. It has no U, but was started by a run in r²SCAN with one, in the ground state's filling of the d orbitals, and kept that filling.", "Band gap in r²SCAN+U itself, by our DFT code in the ground state: 1.30 eV, direct, at Γ.", "Moments within atomic spheres in LAK: Mn 3.20 μB (r²SCAN+U has 3.25)."], "on_the_method": {"caveats": ["Its ground state is ferrimagnetic by opposed spins, unequal in size or number, on sites that are all alike in the starting structure."]}}, "run_times": {"this_calculation": ["VASP, LAK ground state and band-edge search, including its r²SCAN+U start (30 atoms, 32 k-points, spin-polarised): 49 min on 16 vCPUs (AMD EPYC)."]}}